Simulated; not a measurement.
{"formula": "ZnO", "crystal": "ZnO", "space_group": "P6_3mc", "property": "how much a point defect lowers the lattice thermal conductivity", "of": {"defect": "Be on Zn's site", "site": "2b (0.3333, 0.6667, -0.0003)", "charge": 0, "unpaired_electrons": 0, "guest's_distance_from_that_site_in_r²SCAN_Å": 0.02, "masses_amu": {"Be": 9.0, "Zn": 65.4}, "1e20_per_cm3_as_percent_of_the_atoms": 0.12}, "series": ["Defects on Zn's site in ZnO, at a charge of 0, as scatterers of heat", "Be on Zn's site in ZnO, at each charge, as a scatterer of heat", "Be on Zn's site in different crystals, at a charge of 0, as a scatterer of heat"], "method": {"programs": "VASP 6.6.1 for the forces, phono3py 4.13 for three-phonon scattering and the Boltzmann equation, FourPhonon 1.3 for four-phonon scattering, and our own scripts for the sum over the three lowest branches, isotope scattering (by Tamura's formula), relaxations, force constants and T-matrix", "steps": ["The defect's spin and starting structure were taken from a separate search of ours in VASP, among several structures. By that search's energies in r²SCAN, set against HSE06's band edges, this is its stable charge for Fermi levels from 0 to 2.54 eV above the valence-band top, in a gap of 2.54 eV.", "It was relaxed in r²SCAN in supercells of 72 and 192 sites, and from r²SCAN's structure in HSE06 and in PBEsol in 72, each at that method's own lattice constants. Since one k-point can distort a defect in the small supercell, r²SCAN relaxed it there with 3 symmetric ones, and the force that one alone then leaves was taken out of the other two methods' relaxations. Its distances and stretching constants are given for the large supercell in r²SCAN, and for the small one in the other two.", "In each of those, force constants were calculated for the guest and its first neighbours, and for any far-moved or spin-bearing atoms and their neighbours, by moves of ±0.02 Å, with symmetry used for equivalent atoms. In r²SCAN's small supercell that was done for the nearest 18 atoms, out to about the second neighbours, and every method takes the outer ones' part from there. HSE06 and PBEsol take the change from the small supercell to the large one from r²SCAN. Further out, to about 9 Å, the change in the force constants comes from the defect's strain and the pure crystal's third-order constants.", "Each phonon's rate of scattering is the T-matrix's, which holds to all orders for one defect in an endless crystal (after Mingo and others, 2010). It's averaged over the defect's orientations, multiplied by the concentration, and added to the phonon's other rates. A rate that is given for a frequency is a weighted mean over the phonons within about 12% of it, each scaled to it as the fourth power (or within about 20% and as the square, for the pure crystal's). So near a sharp resonance it can be far from the rate at that very frequency. Mass and bonds interfere, so their separate parts don't add up to the whole. A resonance here is a frequency at which one scattering channel's phase shift rises through an odd multiple of π/2, where that channel scatters as strongly as it can. It may be sharp or very broad, and is counted only if the shift goes on by at least 0.1π before it falls back. The shifts are found with the crystal's spectrum smoothed over about 0.2% of its highest frequency, so a resonance that needs a sharper feature of that spectrum, such as a flat band's edge, isn't counted. In 200 tests on coarser grids of frequencies and wavevectors, 96% gave the same result within 3%. In the others the lowest resonance moved by up to 60%, or was found on only one grid.", "The pure crystal was relaxed in each method, at 0 K and with no thermal expansion. HSE06's was relaxed in r²SCAN with the hybrid's change in the forces and stress added, as found in a supercell of 72 atoms.", "Its harmonic force constants come from moving each atom by ±0.02 Å, in r²SCAN in a supercell of 192 atoms. HSE06's and PBEsol's are those, plus the method's own difference from r²SCAN in 72 atoms. Each supercell has one k-point, away from Γ, and a cutoff of 420 eV. The dipoles' long-range part has VASP's Born charges in PBEsol, and the electronic permittivity in r²SCAN from our DFT code. It's multiplied by 1.09 in HSE06 and 0.88 in PBEsol, as fitted to their distant force constants.", "Its third- and fourth-order constants were fitted to the forces in small, randomly shaken supercells, in r²SCAN and in PBEsol. HSE06 has no fit of its own. It takes r²SCAN's, with the third order multiplied by 0.94, the ratio of the two methods' cubic forces in one shaken supercell.", "The conductivity is the lattice's alone, with three-phonon, four-phonon and natural isotope scattering, and is a mean over directions unless one is named. Relaxation times were summed over a mesh of 10,625 wavevectors, except in the three lowest branches, which our own script summed over 6,000 distinct ones that crowd towards Γ. There the three- and four-phonon rates are interpolated, with the three-phonon ones near Γ calculated on meshes two and four times as fine. For longer waves than were calculated, both are taken to fall as the square of the frequency. What the full solution of the Boltzmann equation adds to the relaxation times' result was taken from a mesh of 2,025 wavevectors, and the tunnelling between branches was added."], "known_error": "This method missed our pass mark against measurements at 300 K. For 11 impurities that give few free carriers, r²SCAN's added thermal resistivity is typically off by a factor of 1.6, either way, where the mark was 1.5. The worst three are off by 2.5 to 3, and the conductivity itself typically by 22%. Of 21 pairs of their samples that differ clearly, 15 are in the right order. A twelfth impurity gave no result. No oxide is in that check. The change in the force constants is cut off beyond the nearest atoms, in every method alike. Against r²SCAN's own forces for a frozen sound wave, on ten dopants, that put the bonds' part of the scattering off by about 10% in the middle of the acoustic band, and by a typical factor of 1.5 (2.7 at worst) at the lowest frequencies tested, either way. Against published calculations of 12 defects, r²SCAN's added resistivity is within 40% for nine. For three shallow dopants it's about two to four times smaller than theirs, which we haven't explained."}, "results": {"r²SCAN": {"mean_conductivity_at_300_K_W_per_m_K": {"pure": 45.6, "1e17 per cm³": 45.6, "1e18 per cm³": 45.5, "1e19 per cm³": 44.3, "1e20 per cm³": 36.2, "1e21 per cm³": 16.2}, "defects_per_cm3_that_lower_it_by": {"a tenth": 4.1e+19, "half": 4.7e+20}, "with_1e20_defects_per_cm3": {"fall_at_300_K_percent": 21, "added_thermal_resistivity_at_300_K_m_K_per_kW": 5.7, "conductivity_at_300_K_with_part_of_the_scattering_W_per_m_K": {"the change of mass alone": 40.0, "the change of the bonds alone": 38.9}, "other_conductivities_W_per_m_K": {"across c, at 300 K": {"pure": 44.1, "with_defects": 35.1}, "along c, at 300 K": {"pure": 48.6, "with_defects": 38.6}, "at 200 K": {"pure": 77.9, "with_defects": 55.1}, "at 400 K": {"pure": 31.5, "with_defects": 26.6}, "at 600 K": {"pure": 18.9, "with_defects": 16.9}, "with boundaries that limit free paths to 20 nm, at 300 K": {"pure": 11.0, "with_defects": 9.62}, "with boundaries that limit free paths to 100 nm, at 300 K": {"pure": 22.2, "with_defects": 18.0}, "with boundaries that limit free paths to 1000 nm, at 300 K": {"pure": 36.3, "with_defects": 28.6}}, "below_which_half_of_the_heat_is_carried_by_relaxation_times_at_300_K": {"frequency_THz": {"pure": 2.4}, "free_path_nm": {"pure": 98}}, "mean_scattering_rates_of_phonons_at_300_K_per_ns": {"1.5 THz": {"by_their_mass_alone": 0.56, "by_their_bonds_alone": 1.5, "in_the_pure_crystal": 14}, "2 THz": {"by_the_defects": 5.2, "by_their_mass_alone": 1.6, "by_their_bonds_alone": 3.7, "in_the_pure_crystal": 22}, "3 THz": {"by_the_defects": 29, "by_their_mass_alone": 12, "by_their_bonds_alone": 26, "in_the_pure_crystal": 72}, "4 THz": {"by_the_defects": 44, "by_their_mass_alone": 32, "by_their_bonds_alone": 40, "in_the_pure_crystal": 120}}}, "lowest_resonance": {"frequency_THz": 5.5}, "the_guest's_neighbours": [{"to": "1 O", "distance_Å": 1.7, "stretching_constant_eV_per_Å2": 2.5}, {"to": "3 O", "distance_Å": 1.71}], "Zn's_neighbours_in_the_pure_crystal": [{"to": "3 O", "distance_Å": 1.97, "stretching_constant_eV_per_Å2": 6.0}, {"to": "1 O", "distance_Å": 1.98, "stretching_constant_eV_per_Å2": 5.6}], "principal_stiffnesses_against_moving_that_atom_alone_eV_per_Å2": {"Be": [10.6, 10.6, 11.1], "Zn in the pure crystal": [10.8, 11.5, 11.5]}}, "HSE06": {"mean_conductivity_at_300_K_W_per_m_K": {"pure": 51.5, "1e17 per cm³": 51.5, "1e18 per cm³": 51.4, "1e19 per cm³": 50.2, "1e20 per cm³": 41.9, "1e21 per cm³": 19.7}, "defects_per_cm3_that_lower_it_by": {"a tenth": 4.5e+19, "half": 5.5e+20}, "with_1e20_defects_per_cm3": {"fall_at_300_K_percent": 19, "added_thermal_resistivity_at_300_K_m_K_per_kW": 4.5, "conductivity_at_300_K_with_part_of_the_scattering_W_per_m_K": {"the change of mass alone": 45.5, "the change of the bonds alone": 45.1}, "other_conductivities_W_per_m_K": {"across c, at 300 K": {"pure": 50.4, "with_defects": 40.9}, "along c, at 300 K": {"pure": 53.7, "with_defects": 43.7}, "at 200 K": {"pure": 88.8, "with_defects": 64.8}, "at 400 K": {"pure": 35.4, "with_defects": 30.4}, "at 600 K": {"pure": 21.1, "with_defects": 19.1}, "with boundaries that limit free paths to 20 nm, at 300 K": {"pure": 11.0, "with_defects": 9.69}, "with boundaries that limit free paths to 100 nm, at 300 K": {"pure": 22.6, "with_defects": 18.7}, "with boundaries that limit free paths to 1000 nm, at 300 K": {"pure": 39.1, "with_defects": 31.4}}, "below_which_half_of_the_heat_is_carried_by_relaxation_times_at_300_K": {"frequency_THz": {"pure": 2.3}, "free_path_nm": {"pure": 140}}, "mean_scattering_rates_of_phonons_at_300_K_per_ns": {"1.5 THz": {"by_the_defects": 1.5, "by_their_mass_alone": 0.5, "by_their_bonds_alone": 1.0, "in_the_pure_crystal": 11}, "2 THz": {"by_the_defects": 4.0, "by_their_mass_alone": 1.4, "by_their_bonds_alone": 2.6, "in_the_pure_crystal": 18}, "3 THz": {"by_the_defects": 20, "by_their_mass_alone": 8.6, "by_their_bonds_alone": 17, "in_the_pure_crystal": 66}, "4 THz": {"by_the_defects": 40, "by_their_mass_alone": 28, "by_their_bonds_alone": 35, "in_the_pure_crystal": 130}}}, "lowest_resonance": "none up to 5.7 THz, below which over 90% of the pure crystal's heat is carried", "the_guest's_neighbours": [{"to": "1 O", "distance_Å": 1.7, "stretching_constant_eV_per_Å2": 2.5}, {"to": "3 O"}], "Zn's_neighbours_in_the_pure_crystal": [{"to": "3 O", "distance_Å": 1.98, "stretching_constant_eV_per_Å2": 5.6}, {"to": "1 O", "distance_Å": 1.99, "stretching_constant_eV_per_Å2": 5.2}], "principal_stiffnesses_against_moving_that_atom_alone_eV_per_Å2": {"Be": [10.6, 10.6, 11.1], "Zn in the pure crystal": [10.6, 11.4, 11.4]}}, "PBEsol": {"mean_conductivity_at_300_K_W_per_m_K": {"pure": 44.0, "1e17 per cm³": 43.9, "1e18 per cm³": 43.8, "1e19 per cm³": 42.8, "1e20 per cm³": 35.3, "1e21 per cm³": 16.1}, "defects_per_cm3_that_lower_it_by": {"a tenth": 4.2e+19, "half": 5e+20}, "with_1e20_defects_per_cm3": {"fall_at_300_K_percent": 20, "added_thermal_resistivity_at_300_K_m_K_per_kW": 5.6, "conductivity_at_300_K_with_part_of_the_scattering_W_per_m_K": {"the change of mass alone": 38.7, "the change of the bonds alone": 37.9}, "other_conductivities_W_per_m_K": {"across c, at 300 K": {"pure": 42.8, "with_defects": 34.4}, "along c, at 300 K": {"pure": 46.3, "with_defects": 37.1}, "at 200 K": {"pure": 75.2, "with_defects": 54.0}, "at 400 K": {"pure": 30.4, "with_defects": 25.8}, "at 600 K": {"pure": 17.9, "with_defects": 16.2}, "with boundaries that limit free paths to 20 nm, at 300 K": {"pure": 10.4, "with_defects": 9.06}, "with boundaries that limit free paths to 100 nm, at 300 K": {"pure": 20.8, "with_defects": 17.0}, "with boundaries that limit free paths to 1000 nm, at 300 K": {"pure": 34.5, "with_defects": 27.5}}, "below_which_half_of_the_heat_is_carried_by_relaxation_times_at_300_K": {"frequency_THz": {"pure": 2.2}, "free_path_nm": {"pure": 110}}, "mean_scattering_rates_of_phonons_at_300_K_per_ns": {"1.5 THz": {"by_their_mass_alone": 0.58, "by_their_bonds_alone": 1.4, "in_the_pure_crystal": 13}, "2 THz": {"by_the_defects": 5.2, "by_their_mass_alone": 1.7, "by_their_bonds_alone": 3.6, "in_the_pure_crystal": 22}, "3 THz": {"by_the_defects": 30, "by_their_mass_alone": 13, "by_their_bonds_alone": 26, "in_the_pure_crystal": 77}, "4 THz": {"by_the_defects": 44, "by_their_mass_alone": 35, "by_their_bonds_alone": 42, "in_the_pure_crystal": 120}}}, "lowest_resonance": {"frequency_THz": 5.3}, "the_guest's_neighbours": [{"to": "1 O", "distance_Å": 1.7, "stretching_constant_eV_per_Å2": 3.1}, {"to": "3 O"}], "Zn's_neighbours_in_the_pure_crystal": [{"to": "4 O", "distance_Å": 1.97, "stretching_constant_eV_per_Å2": 5.6}], "principal_stiffnesses_against_moving_that_atom_alone_eV_per_Å2": {"Be": [10.8, 10.8, 11.1], "Zn in the pure crystal": [10.4, 10.9, 10.9]}}}, "structure": {"host": {"cell_in_Å": {"r²SCAN": {"a": 3.241, "c": 5.22}, "HSE06": {"a": 3.255, "c": 5.244}, "PBEsol": {"a": 3.236, "c": 5.225}}, "sites_in_r²SCAN": [["Zn", "2b", 0.3333, 0.6667, -0.0003], ["O", "2b", 0.3333, 0.6667, 0.3793]], "starting_structure": "a measured one from the Crystallography Open Database"}, "the_guest's_place_in_r²SCAN_as_fractions_of_the_cell": [0.333, 0.667, 0.003], "nearby_atoms_in_r²SCAN_in_Å_from_the_guest_with_x_along_a_and_y_in_the_plane_of_a_and_b": [["Be", 0.0, 0.0, 0.0], ["O", 0.0, 0.0, 1.7], ["O", 1.4, -0.81, -0.56], ["O", 0.0, 1.62, -0.56], ["O", -1.4, -0.81, -0.56], ["Zn", 1.57, -0.91, 2.52], ["Zn", 0.0, 1.82, 2.52], ["Zn", -1.57, -0.91, 2.53], ["Zn", 1.58, -0.91, -2.55], ["Zn", 0.0, 1.82, -2.55], ["Zn", -1.58, -0.91, -2.55], ["Zn", -1.58, 2.74, -0.02], ["Zn", 1.58, -2.74, -0.02], ["Zn", 3.16, 0.0, -0.02], ["Zn", 1.58, 2.74, -0.02], ["Zn", -3.16, 0.0, -0.02], ["Zn", -1.58, -2.74, -0.02], ["O", 0.0, 0.0, -3.28]]}, "notes": {"on all the methods": ["These values are for this defect alone, spread at random, with no clusters or precipitates. The higher concentrations may be far more than the crystal can dissolve.", "Spin–orbit coupling is left out.", "In r²SCAN, the added resistivity at 1e20 per cm³ changes by 3.5% without the finest mesh of wavevectors, by relaxation times, and by 0.33% if the second neighbours' own force constants come from the strain alone.", "The pure crystal's own force constants and scattering rates were calculated once beforehand, in 715 core-hours, which the runs below leave out."]}, "run_times": ["r²SCAN relaxation in VASP, 2 runs (72 to 192 atoms): 1,158 to 2,501 s each on 32 vCPUs (AMD EPYC, Intel Xeon).", "r²SCAN relaxation in VASP (72 atoms): 170 s on 16 vCPUs (Intel Xeon).", "r²SCAN force constants in VASP, 2 runs (72 atoms): 1,594 to 2,089 s each on 16 vCPUs (Intel Xeon).", "the change in the force constants, and the supercell's stability, 8 runs: 1 to 2 s each on 4 vCPUs (AMD EPYC, Intel Xeon).", "r²SCAN force constants in VASP, 3 runs (192 atoms): 3,362 to 4,917 s each on 32 vCPUs (AMD EPYC, Intel Xeon).", "the T-matrix, and the Boltzmann equation in phono3py, 3 runs: 166 to 264 s each on 16 vCPUs (AMD EPYC, Intel Xeon).", "the scattering's phase shifts, for any resonances, 3 runs: 60 to 64 s each on 16 vCPUs (Intel Xeon).", "HSE06 relaxation in VASP (72 atoms): 718 s on 32 vCPUs (AMD EPYC).", "HSE06 force constants in VASP, 3 runs (72 atoms): 1,014 to 1,509 s each on 32 vCPUs (AMD EPYC, Intel Xeon).", "PBEsol relaxation in VASP (72 atoms): 213 s on 16 vCPUs (AMD EPYC).", "PBEsol force constants in VASP (72 atoms): 1,230 s on 16 vCPUs (AMD EPYC)."]}